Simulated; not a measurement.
{"formula": "YCuSnS3", "space_group": "P2_1/m", "property": "refractive index and optical absorption", "method": {"name": "r²SCAN by independent particles, moved to HSE06's gap, without excitons, local fields, phonons or spin–orbit coupling", "program": "dft", "known_error": "In our tests on 54 crystals with direct gaps over 1.2 eV, it missed the refractive index measured below the gap by 3% on average, while Abbe numbers were about a quarter too high, and absorption near the edge was often only half the measured."}, "notes": ["The onsets share the error of HSE06's gap. In our tests on 80 compounds of Cu or Ag, HSE06 missed the measured gap by 0.35 eV on average, and was usually too narrow.", "Coordinates of k are in the reciprocal axes of the conventional cell.", "The remaining notes are on the crystal's structure and ground state.", "r²SCAN puts Cu's and Ag's filled d levels too high, so such a compound's gap is typically 0.6 to 1.1 eV too narrow, and can close."], "structure": {"cell": {"a": 4.006, "b": 10.279, "c": 6.708, "beta": 106.36}, "sites": [["Y", "2a", 0, 0, 0], ["Cu", "2e", 0.4539, 0.25, 0.9482], ["Sn", "2e", 0.5911, 0.25, 0.5095], ["S", "2e", 0.0671, 0.25, 0.153], ["S", "4f", 0.3735, 0.0692, 0.7312]], "relaxed_in": "r²SCAN", "starting_structure": "a calculated one from the Alexandria database"}, "values": {"refractive_index_at_long_wavelengths": 2.79, "electronic_permittivity": 7.8, "refractive_index_at_589_nm": 3.08, "refractive_index_at_589_nm_by_polarisation": {"along b": 3.05, "along a": 3.07, "perpendicular to the ab plane": 3.12}, "birefringence_at_long_wavelengths": 0.057, "birefringence_at_589_nm": 0.074, "abbe_number": null, "onset_of_direct_absorption_at_1_per_μm_eV": 2.49, "onset_above_band_gap_eV": 0.44, "onset_of_direct_absorption_at_10_per_μm_eV": 3.18, "direct_absorption_at_589_nm_per_μm": 0, "efficiency_of_an_ideal_solar_cell_0.5_μm_thick_by_direct_absorption_percent": 10.1}, "ground_state": {"method": "r²SCAN", "program": "dft", "energy_above_hull_meV_per_atom": 27, "magnetic_order": "none"}, "notes_on_the_results": {"notes": ["Every transition is moved up by 0.53 eV, which makes the least direct gap 2.29 eV, as in HSE06. The band gap in HSE06 is 2.06 eV, and without phonons nothing is absorbed between the two.", "The transition across r²SCAN's least direct gap, at the zone-boundary point k = (0, 0, 0.5), is weak: its Kane energy 2|p|²/m is 0.02 eV, as a mean over polarisations. The first transition at that point whose mean Kane energy is 1 eV or more lies 0.94 eV higher.", "Some polarisation reaches 1 per μm at 2.42 eV, and at 2.71 eV all of them do, a spread of 0.29 eV. The first polarisation lies at 8° from a and the last at 3° from c, 63° apart.", "Up to 9 eV, the mean ε₂, smoothed by 0.1 eV, has a peak of 14 at 3.9 eV.", "The mean index rises by 0.3051 from 656 to 486 nm, for an Abbe number of 6.8, which doesn't count, since the crystal absorbs at or near those wavelengths.", "Sunlight (AM1.5G) offers 13.3 mA/cm² above the band gap of 2.06 eV, of which a film 500 nm thick on a mirror, with no reflection at its front, absorbs 6.3 by direct transitions. With only the radiative loss of a perfect absorber with that gap, a film's efficiency would be 10.1%."]}, "run_times": {"this_property": ["HSE06 single point with band energies (12 atoms, 40 k-points, bands at 6 k-points): 18 s on 16 vCPUs (AMD EPYC).", "r²SCAN single point with independent-particle optics (12 atoms, 84 k-points, 123 bands, k·p interpolation between the k-points): 74 s on 4 vCPUs (AMD EPYC).", "r²SCAN single point with independent-particle optics (12 atoms, 84 k-points, 1 k-point for the optics, 31 empty bands): 22 s on 4 vCPUs (AMD EPYC).", "Together these used 11 vCPU-minutes."]}}